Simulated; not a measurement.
{"formula": "Ti8MoSi2", "space_group": "C2/m", "property": "relaxed structure and formation energy", "method": {"name": "r²SCAN", "program": "dft", "known_error": "On alloys and other crystals with few anions or none in our tests, it missed measured formation enthalpies by 0.05 eV per atom and volumes by 1.5% on average. Its competing phases and elements may have used any of our builds. Put on one zero, their energies agreed within 0.13 meV per atom in nine of ten, but about one magnetic run in fifty ended in another state."}, "notes": ["A learned potential took the relaxation's first steps, and DFT finished it. No distortion of lower symmetry was looked for, except any that an order of spins or orbitals brings, so the crystal may be unstable against one.", "The hull is built from a list of measured and predicted phases of these elements, in the same method. Most of those were relaxed by a learned potential and then loosely by DFT, which in a few left the potential's cell as it was.", "In our tests the cohesive energies of 22 transition metals missed by 0.4 eV per atom on average, and a compound carries its elements' errors in proportion.", "The states at the Fermi level are averaged over about 0.1 eV.", "A label such as Ti1 counts that element's sites, in the structure's order.", "The formation energy is relative to ω-Ti (lower in r²SCAN than its usual form), bcc Mo and diamond Si.", "Our list of phases has no other structure of this formula, so none was compared."], "values": {"formation_energy_eV_per_atom": -0.303, "energy_above_hull_meV_per_atom": 110, "cohesive_energy_eV_per_atom": 5.07, "band_gap_eV": 0.0, "states_at_fermi_level_per_eV_per_atom": 0.82, "unenhanced_sommerfeld_coefficient_mJ_per_K2_per_mol_of_atoms": 1.94, "density_g_per_cm3": 4.96, "volume_Å3_per_atom": 16.28, "magnetic_order": "none", "dimensions_of_bonding": 3, "is_polar": false, "nearest_neighbours_Å": {"Ti–Si": 2.55, "Ti–Mo": 2.57}, "neighbours": {"Ti1": "2 Si at 2.55 Å, 9 Ti at 2.75 to 3.29 Å and 1 Mo at 2.84 Å", "Ti2": "3 Si (1 at 2.61 and 2 at 2.67 Å), 8 Ti at 2.74 to 3.03 Å and 1 Mo at 2.83 Å [distorted cuboctahedron]", "Ti3": "3 Si (1 at 2.61 and 2 at 2.63 Å), 10 Ti at 2.94 to 3.47 Å and 2 Mo at 3.26 Å", "Ti4": "2 Mo at 2.57 Å, 9 Ti at 2.74 to 3.34 Å and 1 Si at 2.75 Å", "Mo": "12 Ti (8 at 2.57 to 2.84 and 4 at 3.26 Å)", "Si": "9 Ti at 2.55 to 2.75 Å"}, "shortest_distances_of_other_pairs_Å": {"Mo–Mo": 3.91, "Si–Si": 3.91}, "lowest_mixture_of_other_formulas": [{"formula": "Ti2Si", "space_group": "I4/mcm", "share_of_atoms": 0.545, "formation_energy_eV_per_atom": -0.714, "structure_is_by_analogy": true}, {"formula": "Ti2Mo", "space_group": "C2/m", "share_of_atoms": 0.273, "formation_energy_eV_per_atom": -0.087, "structure_is_by_analogy": true}, {"formula": "Ti", "share_of_atoms": 0.182}], "energy_above_that_mixture_meV_per_atom": 110}, "structure": {"cell": {"a": 14.854, "b": 3.909, "c": 6.72, "beta": 113.42}, "sites": [["Ti", "4i", 0.088, 0, 0.4608], ["Ti", "4i", 0.1749, 0, 0.9278], ["Ti", "4i", 0.318, 0, 0.722], ["Ti", "4i", 0.4656, 0, 0.2084], ["Mo", "2a", 0, 0, 0], ["Si", "4i", 0.3075, 0, 0.3248]], "relaxed_in": "r²SCAN", "before_relaxation": {"source": "a calculated one from the Alexandria database", "space_group": "C2/m", "cell": {"a": 14.795, "b": 3.944, "c": 6.733, "beta": 113.65}, "sites": [["Ti", "4i", 0.0881, 0, 0.4596], ["Ti", "4i", 0.1748, 0, 0.9258], ["Ti", "4i", 0.3182, 0, 0.7224], ["Ti", "4i", 0.4657, 0, 0.2077], ["Mo", "2a", 0, 0, 0], ["Si", "4i", 0.3076, 0, 0.3253]]}}, "notes_on_the_results": {"notes": ["No lower state came from starting with parallel or opposed spins. The first, coarse run had moments, which died in the relaxation."]}, "run_times": {"relaxation_and_ground_state": ["The learned potential PET-MAD, first guess at the structure, which DFT may not use (11 atoms): 14 s on 4 vCPUs (AMD EPYC).", "r²SCAN single point, 2 runs (11 atoms): 17 s (200 k-points, light settings) and 20 s (60 k-points, spin-polarised) on 4 vCPUs (Intel Xeon).", "r²SCAN single point, 20 runs (11 atoms): from 6 s to 21 s (both of those: 200 k-points, spin-polarised, light settings) on 16 vCPUs, summing to 4.1 min.", "r²SCAN relaxation, 2 runs (11 atoms, 225 k-points, spin-polarised): 66 s (10 steps) and 1.7 min (9 steps) on 16 vCPUs (Intel Xeon).", "r²SCAN single point with band energies (11 atoms, 240 k-points, bands at 372 k-points): 10 s on 16 vCPUs (AMD EPYC).", "Together these used 1.9 vCPU-hours."]}}